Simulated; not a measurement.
{"formula": "K2AgSbS4", "space_group": "Pnn2", "property": "band gap", "method": {"name": "HSE06, without phonons or spin–orbit coupling, but for the values that name the coupling", "program": "dft", "known_error": "In our tests on 80 compounds of Cu or Ag, HSE06 missed the measured gap by 0.35 eV on average, and was usually too narrow."}, "notes": ["The change that spin–orbit coupling makes to the gap is from HSE06 made self-consistent with it."], "values": {"band_gap_eV": 2.2, "gap_type": "direct", "valence_top_at": "Γ", "conduction_bottom_at": "Γ", "least_direct_gap_eV": 2.2, "band_gap_with_spin_orbit_eV": 2.2, "least_direct_gap_with_spin_orbit_eV": 2.2}, "structure": {"cell": {"a": 10.212, "b": 10.494, "c": 7.852}, "sites": [["K", "2a", 0, 0, 0], ["K", "2b", 0, 0.5, 0.3376], ["K", "4c", 0.2548, 0.2291, 0.4994], ["Ag", "2a", 0, 0, 0.5125], ["Ag", "2b", 0, 0.5, 0.7968], ["Sb", "4c", 0.2281, 0.7742, 0.5001], ["S", "4c", 0.0449, 0.7974, 0.3196], ["S", "4c", 0.075, 0.2783, 0.8438], ["S", "4c", 0.2145, 0.9486, 0.6881], ["S", "4c", 0.2182, 0.577, 0.64]], "relaxed_in": "r²SCAN+rVV10", "starting_structure": "a measured one from the Crystallography Open Database"}, "ground_state": {"method": "r²SCAN+rVV10", "program": "dft", "energy_above_hull_meV_per_atom": 2, "band_gap_eV": 1.51, "band_gap_with_spin_orbit_eV": 1.51, "magnetic_order": "none"}, "run_times": {"this_property": ["HSE06 single point with band energies, 2 runs (32 atoms): 35 s (8 k-points, bands at 1 k-point) and 44 s (12 k-points, bands at 6 k-points) on 32 vCPUs (AMD EPYC).", "HSE06+SOC single point with band energies (32 atoms, 8 k-points, bands at 1 k-point): 3.0 min on 32 vCPUs (AMD EPYC).", "Together these used 2.3 vCPU-hours."]}}